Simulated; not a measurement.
{"formula": "ZnS", "space_group": "F-43m", "property": "a dopant's or impurity's charge states, levels and formation energy", "of": {"defect": "O on S's site"}, "series": ["Guests on S's site in ZnS (F-43m)", "O on S's site in different crystals"], "results": {"r²SCAN": {"method": {"name": "r²SCAN supercell at one k-point, searched from several starting structures in PBEsol, corrected for its size, and set against HSE06's band edges, with the energies of the states that are stable or nearly so from a larger supercell of 128 atoms", "program": "VASP 6.6.1 for the supercells and the alignment of the band edges, and our DFT code for the host's permittivities, gap in HSE06 and competing phases, with our own scripts for the search, the relaxations and the size correction", "known_error": "As it's run here, against 16 measured levels of s and p elements on a site (12 in Si or Ge), this method was 0.09 eV off on average, or 7% of the gap (34% at worst), where guessing mid-gap is 31% off. That passed our mark. It gave no value for 2 more. The tests of the method as it's run here weren't blind: the calculation, and our rules for which values count, were refined after results on those cases had been seen, though nothing was fitted to them. Formation energies were checked only for 8 interstitial 3d metals in Si, and were 0.43 eV (16%) from measured ones on average, and mostly too low.", "formation_energies": "They are VASP's, all raised by 0.11 eV, which is our DFT code's difference from it on single points at a charge of 0, each with its own elements. That is because VASP's PAW files here are lighter."}, "values": {"host_band_gap_in_HSE06_eV": 3.38, "stable_charges": [0], "transition_levels": [], "formation_energy_with_fermi_level_at_valence_band_top_eV": {"0": 0.73, "-1": 4.23}, "formation_energy_with_fermi_level_in_mid_gap_eV": 0.73, "growth_for_these_energies": {"favours_the_defect": "most", "chemical_potentials_from_elements_at_0_K_eV": {"O": -3.28, "S": -1.97}, "in_equilibrium_with": ["solid ZnO from the Materials Project"]}}, "bader_charges": {"method": "Bader's partition of r²SCAN's density in our DFT code, on VASP's structures and spins, in units of e. They are usually much smaller than formal charges.", "by_the_cell's_charge": {"0": {"guest": -1.26, "atom_that_it_replaces": -0.97, "nearest_neighbours": [{"element": "Zn", "count": 4, "mean_charge": 1.06, "in_the_perfect_crystal": 0.97}]}}}, "second_code": {"method": "Our DFT code repeated the stable states in r²SCAN as single points on VASP's structures and spins, with its own PAW files and its own energies of the elements. It then searched each for a lower electronic state, with the spin free and the atoms held. The structures, the band edges, any change in a larger supercell and any hydrogen-like estimate are taken from the first calculation, so those aren't checked.", "formation_energy_from_the_elements_in_mid_gap": {"VASP_eV": -0.69, "dft_eV": -0.58, "difference_as_percent": 15.3}, "search_by_charge": {"0": "It found no state more than 0.05 eV lower."}}}, "HSE06": {"method": {"name": "HSE06 supercell at one k-point, with the atoms relaxed from where r²SCAN left them after a search in PBEsol, and corrected for its size, with r²SCAN's changes of energy in a larger supercell of 128 atoms", "program": "Our DFT code, after the semilocal runs in VASP 6.6.1, with our own scripts for the search, the relaxations and the size correction", "known_error": "As it's run here, against 18 measured levels of s and p elements on a site (13 in Si or Ge), this method was 0.08 eV off on average, or 9% of the gap (36% at worst), and mostly too high, where guessing mid-gap is 32% off. That passed our mark. The tests of the method as it's run here weren't blind: the calculation, and our rules for which values count, were refined after results on those cases had been seen, though nothing was fitted to them."}, "values": {"host_band_gap_eV": 3.38, "stable_charges": [0], "transition_levels": []}}, "DD-RSH-CAM": {"method": {"name": "DD-RSH-CAM supercell at one k-point, with the atoms relaxed from where r²SCAN left them after a search in PBEsol, and corrected for its size, with r²SCAN's changes of energy in a larger supercell of 128 atoms", "program": "Our DFT code, after the semilocal runs in VASP 6.6.1, with our own scripts for the search, the relaxations and the size correction", "known_error": "As it's run here, against 16 measured levels of s and p elements on a site (13 in Si or Ge), this method was 0.10 eV off on average, or 10% of the gap (42% at worst), and mostly too high, where guessing mid-gap is 31% off. That passed our mark. It gave no value for 2 more. The tests of the method as it's run here weren't blind: the calculation, and our rules for which values count, were refined after results on those cases had been seen, though nothing was fitted to them."}, "values": {"host_band_gap_eV": 4.09, "stable_charges": [0], "transition_levels": []}}}, "agreement": "The functionals r²SCAN, HSE06 and DD-RSH-CAM agree that this defect stays neutral, with no donor or acceptor level. These results aren't independent: the hybrids start from r²SCAN's structures and spins, or from each other's, and try no other charge, and r²SCAN takes HSE06's band edges.", "formation_energy_from_the_elements_in_mid_gap": {"about": "The guest comes from its element at 0 K, and any atom that it replaces returns to its own, so no compound limits their chemical potentials. The Fermi level is in the middle of HSE06's gap, and each method has its own lowest charge there. The elements have r²SCAN's structures and magnetic orders in each method, but for weak moments and moves worth under 0.05 eV, and any change that r²SCAN found in a larger supercell is added in each. Unless it's noted otherwise, the r²SCAN and rev-vdW-DF2 values are VASP's, shifted by our DFT code's difference from it on single points in r²SCAN. The HSE06 value comes from the same code and supercells as its levels, with no dispersion forces. The rev-vdW-DF2 value comes from single points in VASP on r²SCAN's structures and spins, at each charge within 0.5 eV of the lowest in r²SCAN. HSE06's and rev-vdW-DF2's formation energies haven't been checked against measurements.", "r²SCAN": {"program": "VASP, shifted towards our DFT code", "charge": 0, "energy_eV": -0.58}, "HSE06": {"program": "our DFT code", "charge": 0, "energy_eV": -0.55, "by_charge_with_fermi_level_at_valence_band_top_eV": {"0": -0.55}}, "rev-vdW-DF2": {"program": "VASP, shifted towards our DFT code", "charge": 0, "energy_eV": -0.85}, "agreement": {"on_the_sign": "they agree", "spread_eV": 0.3, "spread_as_percent_of_the_mean_size": 45}}, "explaining_quantities": {"about": "These are for the first supercell, and the charges that came out stable, except those whose energy is only an estimate. Each functional relaxes from the last one's structure, and stops once it's predicted to gain under 8 meV more (16 in r²SCAN, after its first step), so distances may be a few hundredths of an Å off its own minimum, or still the last one's. One k-point can split bonds that should be equal, by as much as 6% for a soft centre in a narrow gap, and so a splitting of that size doesn't show a real distortion. A guest's move off its site may be false too. Orbitals are Kohn–Sham ones at the supercell's one k-point, which misses the band edges, and count from that functional's own valence-band top with no correction for the cell's charge, so they aren't transition levels. The nearest atoms needn't all be bonded.", "host_band_edges_on_r²SCAN's_structure_with_the_mean_potentials_aligned": {"r²SCAN": {"valence_band_top_eV": 0.0, "conduction_band_bottom_eV": 2.71}, "HSE06": {"valence_band_top_eV": -0.45, "conduction_band_bottom_eV": 2.92}}, "host_static_permittivity_in_r²SCAN_principal_values": [8.5, 8.5, 8.5], "r²SCAN": {"moments_and_shares": "within VASP's atomic spheres", "nearest_atoms_of_the_replaced_atom_Å": {"Zn": [2.33, 2.33, 2.34, 2.34]}, "by_charge": {"0": {"no_atom_moved_in_this_functional": true, "nearest_atoms_Å": {"Zn": [2.07, 2.07, 2.09, 2.09]}, "guest_off_its_site_Å": 0.0, "largest_move_of_a_host_atom_Å": 0.26, "the_cell's_moment_μB": 0, "highest_filled_orbital": {"eV": -0.1, "percent_on_the_guest": 1}, "lowest_empty_orbital": {"eV": 2.89, "percent_on_the_guest": 9}}}}, "HSE06": {"moments_and_shares": "Hirshfeld's and Voronoi's, in our DFT code", "nearest_atoms_of_the_replaced_atom_Å": {"Zn": [2.33, 2.33, 2.34, 2.34]}, "by_charge": {"0": {"no_atom_moved_in_this_functional": true, "nearest_atoms_Å": {"Zn": [2.07, 2.07, 2.09, 2.09]}, "guest_off_its_site_Å": 0.0, "largest_move_of_a_host_atom_Å": 0.26, "the_cell's_moment_μB": 0, "highest_filled_orbital": {"eV": -0.13, "percent_on_the_guest": 1}, "lowest_empty_orbital": {"eV": 3.67, "percent_on_the_guest": 11}}}}, "DD-RSH-CAM": {"moments_and_shares": "Hirshfeld's and Voronoi's, in our DFT code", "nearest_atoms_of_the_replaced_atom_Å": {"Zn": [2.33, 2.33, 2.34, 2.34]}, "by_charge": {"0": {"nearest_atoms_Å": {"Zn": [2.05, 2.05, 2.06, 2.06]}, "guest_off_its_site_Å": 0.0, "largest_move_of_a_host_atom_Å": 0.28, "the_cell's_moment_μB": 0, "highest_filled_orbital": {"eV": -0.13, "percent_on_the_guest": 0}, "lowest_empty_orbital": {"eV": 4.38, "percent_on_the_guest": 10}}}}}, "structure": {"host": {"relaxed_in": "r²SCAN", "relaxed_by": "our DFT code", "cell": {"a": 5.39}, "sites": [["Zn", "4a", 0, 0, 0], ["S", "4c", 0.25, 0.25, 0.25]], "starting_structure": "a measured one from the Crystallography Open Database"}, "defect_in_r²SCAN": {"supercell_vectors_Å": [[-8.085, 0.0, 8.085], [0.0, 8.085, 8.085], [-8.085, 8.085, 0.0]], "the_16_nearest_atoms_from_the_guest_by_charge_Å": {"0": [["Zn", -1.2, -1.19, -1.2], ["Zn", 1.2, -1.19, 1.2], ["Zn", 1.2, 1.21, -1.21], ["Zn", -1.21, 1.21, 1.2], ["S", 2.65, -0.01, 2.65], ["S", 0.01, -2.65, 2.65], ["S", -2.66, -2.65, -0.01], ["S", 2.65, 2.66, -0.01], ["S", -0.01, 2.66, 2.65], ["S", 2.66, -2.66, 0.01], ["S", -2.66, -0.01, -2.66], ["S", -0.01, -2.66, -2.66], ["S", -2.66, 0.01, 2.66], ["S", 2.66, 0.01, -2.66], ["S", 0.01, 2.66, -2.66], ["S", -2.66, 2.66, 0.01]]}}}, "notes": {"on all the methods": ["Charges from +2 to −2 were calculated, in a supercell of 54 atoms whose images lie 11.4 Å apart. There, at one mean-value k-point, away from Γ, VASP relaxed 25 defect structures with PBEsol, and then, with r²SCAN, the best at each charge that the defect held. A relaxation stops, often at its first step in the second functional, once it is predicted to gain under 4 meV more in the first or 8 meV in the second (16 after its first step), and that gain is counted. One that runs out of steps may have up to 50 meV left. The size correction (after Kumagai and Oba) uses a static permittivity of 8.5. Of the structures in PBEsol, 8 began from random distortions, at charges of 0 and −1. Where PBEsol left other forms near the best there, the lowest few were relaxed in r²SCAN too. That stage found no clearly lower state that is counted.", "An electron that might trap itself beside it wasn't sought.", "Only the nearest neighbours are listed, so longer bonds may be left out.", "Every value leaves out spin–orbit coupling, which in r²SCAN narrows the host's gap by 0.02 eV (1%).", "The host was relaxed with its symmetry kept. On a coarser k-mesh that both codes took, VASP's gap with the supercell's PAW files differs from our DFT code's in HSE06 by −0.023 eV (−0.7%), and in DD-RSH-CAM by −0.018 eV (−0.4%).", "DD-RSH-CAM's share of exact exchange comes from the electronic permittivity in r²SCAN, and wasn't made self-consistent. Fitted to the screening in the random-phase approximation on r²SCAN's bands, its inverse range is 1.30 Å⁻¹.", "The search can still miss a lower structure. In 91 settled defects of a random sample, twelve further random starting structures at each charge that they held lowered the least energy at some Fermi level by over 0.1 eV in 11, in r²SCAN's first supercell. The median of those falls was 0.4 eV (17% of the gap), and the largest 1.9 eV. Counting unstable charges too, 27 of 424 states fell by over 0.1 eV. This record's values include no such further random structures.", "To scale any error here, 0.1 eV is 3% of this crystal's gap in HSE06. The tests and other runs of ours that the methods' notes cite mostly used earlier builds of the programs."], "on r²SCAN": ["Aligned by the mean electrostatic potential, HSE06's valence-band top lies 0.45 eV below r²SCAN's, and its conduction-band bottom 0.21 eV above r²SCAN's, whose gap is 2.71 eV with the supercell's settings. Unless it is said below, a deep level stays put while those edges move, so its depth changes by that edge's shift.", "With r²SCAN, VASP also relaxed the states that are stable or nearly so in a larger supercell, of 128 atoms whose images lie 15.2 Å apart, and corrected them likewise. That changed their energies by −0.08 eV at 0 and −0.07 eV at −1. The results include those changes, while the structures are the first cell's. Any other charge takes the change of the nearest one that was repeated. Counting from the valence-band top, the first cell alone gave no level in the gap.", "The defect is neutral at every Fermi level, with no level in the gap. No negative state was found to be stable in the gap (though the crossing (0/−1) lies only 0.12 eV inside the conduction band).", "At a charge of 0, it has 4 Zn at 2.08 Å, where S had 4 Zn at 2.33 Å.", "These numbers aren't settled, and are only for information. With the Fermi level at the valence-band top, the formation energy came out at 8.68 eV at a charge of −2.", "With the Fermi level at the valence-band top, the formation energy is 1.95 eV at a charge of +2. By these runs that charge is never stable, and in a larger cell the defect may not keep it.", "O₂ is taken as no richer than at 1000 K and 1 bar, and all else is at 0 K.", "HSE06 often makes so wide a gap too narrow, by a few tenths of an eV or, in the widest, by over 2 eV, so levels may lie further from one edge or both than is given, and one just inside the true gap may be missed. The edges' error also passes into the formation energies of charged states, and of those with a shallow or localised carrier.", "The chemical potentials rest on energies at 0 K in r²SCAN, by our DFT code, of the elements, the host and any competing phases, each relaxed within its symmetry and searched for lower magnetic states in small cells. Those phases were picked from lists of known and predicted crystals by earlier calculations and learned potentials' estimates, so one may have been missed. Unmeasured cells that seem to be only the host with a little of the guest weren't counted.", "The formation energy depends only on the difference between the two chemical potentials, and other pairs may give the same."], "on HSE06": ["Our DFT code then relaxed the perfect cell and four of the defect's structures in HSE06, on the same lattice. The perfect cell's atoms hardly moved. The valence-band top is the perfect cell's highest level, moved by HSE06's step from its k-point to the true top, and the gap of 3.4 eV is HSE06's by our DFT code.", "At each structure's end our DFT code searched for a lower electronic state, with the net spin free. The atoms were held in that search, so it can miss a state that is lower only once they have moved. For the states that count it found none more than 0.03 eV lower.", "With r²SCAN, VASP also relaxed the states that are stable or nearly so in a larger supercell, of 128 atoms whose images lie 15.2 Å apart, and corrected them likewise. That changed their energies by −0.08 eV at 0 and −0.07 eV at −1. HSE06 wasn't run in that cell, and its energies at those charges are given the same changes. Any other charge takes the change of the nearest one that was repeated.", "The defect is neutral at every Fermi level, with no level found in the gap. No positive state was found to be stable in the gap. No negative state was found to be stable in the gap (though the crossing (0/−1) lies only 0.24 eV inside the conduction band).", "Counting from the valence-band top, the study from r²SCAN's energies, in the same gap, has no level in the gap.", "At a charge of 0, it has 4 Zn at 2.08 Å, where S had 4 Zn at 2.33 Å.", "The defect's own relaxation in HSE06 gained 0.01 eV at +2, 0.00 eV at 0, 0.01 eV at −1 and 0.01 eV at −2.", "HSE06 often makes so wide a gap too narrow, by a few tenths of an eV or, in the widest, by over 2 eV, so levels may lie further from one edge or both than is given, and one just inside the true gap may be missed."], "on DD-RSH-CAM": ["Our DFT code then relaxed the perfect cell and four of the defect's structures in DD-RSH-CAM, on the same lattice. The perfect cell's atoms hardly moved. The valence-band top is the perfect cell's highest level, moved by DD-RSH-CAM's step from its k-point to the true top, and the gap of 4.1 eV is DD-RSH-CAM's by our DFT code. DD-RSH-CAM's share of exact exchange falls from 100% at short range to 18% at long range, which is the inverse of the crystal's electronic permittivity, and is half way between at 0.4 Å.", "At each structure's end our DFT code searched for a lower electronic state, with the net spin free. The atoms were held in that search, so it can miss a state that is lower only once they have moved. For the states that count it found none more than 0.03 eV lower.", "With r²SCAN, VASP also relaxed the states that are stable or nearly so in a larger supercell, of 128 atoms whose images lie 15.2 Å apart, and corrected them likewise. That changed their energies by −0.08 eV at 0 and −0.07 eV at −1. DD-RSH-CAM wasn't run in that cell, and its energies at those charges are given the same changes. Any other charge takes the change of the nearest one that was repeated.", "The defect is neutral at every Fermi level, with no level found in the gap. No positive state was found to be stable in the gap (though the crossing (+2/0) lies only 0.21 eV inside the valence band). No negative state was found to be stable in the gap (though the crossing (0/−1) lies only 0.04 eV inside the conduction band).", "Counting from the valence-band top, the study from r²SCAN's energies, in HSE06's gap of 3.4 eV, has no level in the gap.", "At a charge of 0, it has 4 Zn at 2.05 Å, where S had 4 Zn at 2.33 Å.", "At a charge of +2 it can rearrange, but the best such structure that was found misses being stable by 0.43 eV where it comes nearest: it has 1 S at 1.64 Å and 2 Zn at 2.10 Å, where S had 4 Zn at 2.33 Å (of which 2 Zn are now 2.86 to 3.77 Å away), and lies 1.1 Å off the site, and one S atom has moved 1.3 Å towards the defect's site.", "The defect's own relaxation in DD-RSH-CAM gained 0.05 eV at +2, 0.03 eV at 0, 0.03 eV at −1 and 0.04 eV at −2."]}, "run_times": ["HSE06 single point, with a search for lower states, in our DFT code (54 atoms): 292 s on 8 vCPUs (AMD EPYC).", "HSE06 relaxation, with a search for lower states, in our DFT code, 5 runs (54 atoms): 100 to 1,608 s each on 8 vCPUs (AMD EPYC, Intel Xeon).", "HSE06 band edges of the host in our DFT code (2 atoms): 8 s on 16 vCPUs (AMD EPYC).", "DD-RSH-CAM single point, with a search for lower states, in our DFT code (54 atoms): 653 s on 8 vCPUs (Intel Xeon).", "DD-RSH-CAM relaxation, with a search for lower states, in our DFT code, 5 runs (54 atoms): 166 to 986 s each on 8 vCPUs (AMD EPYC).", "DD-RSH-CAM band edges of the host in our DFT code (2 atoms): 11 s on 16 vCPUs (AMD EPYC).", "HSE06 single point of a reference in our DFT code, 2 runs (2 to 32 atoms): 10 to 114 s each on 8 vCPUs (AMD EPYC).", "r²SCAN single point, with a search for lower states, in our DFT code, 2 runs (54 atoms): 34 s each on 8 vCPUs (AMD EPYC).", "r²SCAN single point of a reference in our DFT code, 2 runs (2 to 32 atoms): 9 to 12 s each on 8 vCPUs (AMD EPYC)."]}